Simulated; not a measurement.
{"formula": "LaBi5O9", "space_group": "Cm", "property": "spontaneous polarisation and its reversal", "method": {"name": "r²SCAN, by the Berry phase along a path from a relaxed non-polar structure, at 0 K", "program": "The DFT code, with our own scripts for that structure, the path, the branch and the barrier", "known_error": "No measurement tests this route's polarisation, but those of 22 ferroelectric phases were typically 28% from the measured ones in our tests."}, "notes": ["The polarisation by this route is the change from the reference, a non-polar structure halfway to the reversed crystal, on the one branch that the Berry phase follows over 10 points of a path from there to the crystal, which are interpolated and not relaxed. It is the charge that this route carries, and one that moves other atoms, or turns whole molecules, can give another size or the opposite sign.", "The components add as vectors along the cell's oblique axes, and so aren't projections.", "The reference was relaxed with its symmetry held, and is given with its own axes, origin and order of sites.", "The ideal field comes from the path's steepest slope of the energy against the polarisation, with the whole crystal turning over at once. Real crystals switch at far lower fields, by moving the walls between domains, if they don't break down first.", "Of four far references that were found, DFT was given only the two that a learned potential, PET-OMat, chose after relaxing each itself. No value here is the potential's.", "References were sought only in the crystal's primitive cell. An antipolar order that needs a larger cell wasn't tried, and could lie far lower, even below the crystal.", "The search can miss a real ferroelectric, as in our tests it did NaNO₂, which reverses by turning its groups.", "Where a cation has a lone pair, as Pb, Bi and Sn can, r²SCAN can greatly overstate the polar distortion, as it did in PbTiO₃ and Sn₂P₂S₆.", "The values leave out spin–orbit coupling.", "The remaining notes are on the crystal's structure and ground state.", "The gap in r²SCAN is typically 20 to 30% too narrow, by our tests."], "caution": "Some of these results are doubtful; see the notes after them.", "structure": {"cell": {"a": 18.819, "b": 3.968, "c": 6.908, "beta": 97.45}, "sites": [["La", "2a", 0, 0, 0], ["Bi", "2a", 0.1577, 0, 0.3979], ["Bi", "2a", 0.3307, 0, 0.0764], ["Bi", "2a", 0.4778, 0, 0.4919], ["Bi", "2a", 0.6626, 0, 0.8857], ["Bi", "2a", 0.8267, 0, 0.6267], ["O", "2a", 0.0484, 0, 0.3526], ["O", "2a", 0.1464, 0, 0.055], ["O", "2a", 0.2764, 0, 0.7711], ["O", "2a", 0.3619, 0, 0.4539], ["O", "2a", 0.4463, 0, 0.1402], ["O", "2a", 0.5516, 0, 0.8506], ["O", "2a", 0.6541, 0, 0.557], ["O", "2a", 0.8605, 0, 0.9573], ["O", "2a", 0.9445, 0, 0.6534]], "relaxed_in": "r²SCAN", "starting_structure": "a calculated one from the Materials Project"}, "values": {"spontaneous_polarisation_μC_per_cm2": null, "switching_barrier_upper_bound_meV_per_atom": 107, "polar_well_depth_upper_bound_meV_per_atom": 7.2, "ideal_switching_field_upper_bound_MV_per_cm": 76.0, "polarisation_by_this_route_μC_per_cm2": 45.9, "its_components_along_the_axes_μC_per_cm2": {"a": -36.7, "c": -32.7}, "quanta_between_branches_μC_per_cm2": {"a": 118, "c": 43.3}, "shifts_along_the_polarisation_Å": {"La": 0.2, "Bi1": 0.99, "Bi2": -0.27, "Bi3": 0.52, "Bi4": 0.9, "Bi5": -0.5, "O1": 0.45, "O2": 0.66, "O3": -1.3, "O4": -0.63, "O5": 0.09, "O6": 0.37, "O7": 0.76, "O8": -0.41, "O9": 0.01}, "reference_band_gap_eV": 1.65, "reference_energy_above_the_crystal_meV_per_atom": 18.0, "reference_structure": {"space_group": "P-1", "cell": {"a": 3.996, "b": 6.88, "c": 9.465, "alpha": 104.81, "beta": 93.06, "gamma": 93.94}, "sites": [["La", "1a", 0, 0, 0], ["Bi", "1e", 0.5, 0.5, 0], ["Bi", "2i", 0.0688, 0.8, 0.3433], ["Bi", "2i", 0.4549, 0.7189, 0.6709], ["O", "1f", 0.5, 0, 0.5], ["O", "2i", 0.0097, 0.7057, 0.1056], ["O", "2i", 0.0603, 0.1072, 0.2848], ["O", "2i", 0.4532, 0.5787, 0.2931], ["O", "2i", 0.4619, 0.7962, 0.8996]]}}, "ground_state": {"method": "r²SCAN", "program": "dft", "energy_above_hull_meV_per_atom": 77, "magnetic_order": "none"}, "notes_on_the_results": {"notes": ["The polarisation is given as this route's and not as the crystal's, since only long routes were found, and those can differ widely in the charge that they carry.", "The shifts of the crystal's sites run from the reference to the crystal, and are measured from the mean of the O atoms. The largest shift in any direction is 1.87 Å, of O.", "The path has a hump, 43% of the way from the crystal to the reference. It may be far smaller or absent on a better path, and another route could be easier. Without the hump, the barrier would be the reference's own height.", "The path has a gap at every point that was calculated.", "Another reference, in space group P-1, lies 7.2 meV per atom above the crystal, so the polar well is at most that deep. Its unrelaxed path's barrier is 720 meV per atom. By that route the polarisation would be 39.5 μC/cm² along [−1 0 0.78], since other atoms end in other places, and so more or less charge is carried across the crystal.", "The search found only far references, which take a large shear, or a shift of over 1.2 Å for some atom or 0.56 Å as a root mean square. A real crystal may well not switch by so long a route.", "The remaining notes are on the crystal's structure and ground state.", "The crystal's relaxation moved far from the starting structure."]}, "run_times": {"this_property": ["The learned potential PET-OMat, screening of polarisation-switching paths (15 atoms, 4 paths): 42 s on 4 vCPUs (AMD EPYC).", "r²SCAN relaxation, 4 runs (15 atoms): from 11 s (48 k-points, 2 steps) to 28 s (36 k-points, 14 steps) on 16 vCPUs (Intel Xeon), summing to 76 s.", "r²SCAN single point, 2 runs (15 atoms, 160 k-points): 17 s each on 16 vCPUs (Intel Xeon).", "r²SCAN single point with band energies, 4 runs (15 atoms, 48 k-points): from 13 s (bands at 46 k-points) to 19 s (bands at 75 k-points) on 16 vCPUs (Intel Xeon), summing to 66 s.", "r²SCAN single point with band energies, 2 runs (15 atoms, 48 k-points, bands at 15 k-points): 18 to 19 s each on 4 vCPUs (Intel Xeon).", "r²SCAN single point with Berry-phase polarisation, 19 runs (15 atoms, 196 k-points): 15 to 46 s each on 16 vCPUs, summing to 10 min.", "Together these used 3.6 vCPU-hours."]}}